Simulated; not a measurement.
{"material": "amorphous Si₃N₄", "defect": "P in place of N", "method": "These results are calculated by density functional theory, in the hybrid HSE06 unless a key names another functional. The film is modelled by 6 periodic cells, with no surface, which were chosen from 32 for a low energy, a wide gap and few dangling bonds. First learned NEP potentials quenched them from the melt at about 20 K/ps and a chosen density, with springs against gas molecules, and the learned PET-MAD-S 1.6 annealed those. r²SCAN then aged each by keeping whichever of over 100 local disturbances lowered it, and r²SCAN+rVV10 relaxed it to zero stress. Plain r²SCAN then relaxed its atoms once more. Each site is a random N atom of a cell. The film only relaxes about the defect, and isn't melted or annealed with it, so an impurity that was there during growth may be bonded otherwise. Our plane-wave PAW DFT code relaxed each charge at fixed volume and spin, first in r²SCAN (500 eV) from distorted starts and from the neighbouring charges' structures, and then in HSE06 (450 eV) from the best of those, at Γ. Spin–orbit coupling and zero-point motion are left out. Charged cells have Kumagai and Oba's correction, and vertical levels that of Gake et al., both in our own code, with the film's dielectric constants from perturbation theory in r²SCAN, at Γ in one to three of its cells.", "known_error": "In our tests, mostly on vacancies, H and main-group guests in oxides and nitrides, a site's thermodynamic level in HSE06 moved by 0.05 eV in VASP at the same structures (root mean square), by 0.2 in a cell four times as large, and by 0.2 with 60% more starts, which moved a mean of six sites by 0.1. Most hardly moved, and a few by 1 eV or more. Those starts moved HSE06's vertical levels by 0.4 eV, and formation energies in both HSE06 and r²SCAN by 0.2, apart from two sites in Si₃N₄. Where we compared them, HSE06's gaps of such cells lay from about 1.5 eV under measured ones (SiO₂ and AlN) to about 1 over (Nb₂O₅), so whether a level near an edge is in a real film's gap isn't settled.", "check_against_measurements": "We found no measured level of an identified defect in an amorphous nitride. In HSE06, eleven vertical levels in amorphous oxides were 0.9 eV from measured absorption, photoemission and detrapping energies (root mean square), which misses our bar of 0.6, though an absorption also has the attraction that these leave out. The error in a change was 1.2 eV, against 2.1 for predicting none. HSE06's thermodynamic levels in two silicate glasses failed against redox potentials in melts: under 80% of pairs were in order, and changes were worse than predicting none. A melt compensates each charge and these cells don't, and the errors follow the defect's charge, by about 1 eV for each unit.", "warnings": ["Some of these results are doubtful; see the notes after them."], "definitions": "A level is the Fermi level at which two relaxed charges are equal in energy, whatever barrier lies between them. A vertical level keeps the atoms of its first charge, and has no attraction between electron and hole. Each method's edges are its own highest filled and lowest empty levels of the same cell with nothing added. They can be tail states, and they and the film's own traps can lie on the miscoordinated atoms that a fast quench leaves. U is the level at which a charge gains an electron less that at which it loses one. It is given only at sites where every carrier is on or beside the defect, so its mean needn't be the difference of the mean levels. A carrier counts as spread if under about half of it lies in a sphere of 15 atoms' volume. So small a cell can't hold a shallow, hydrogen-like state. A state with no unpaired electron is spin-restricted. Each method has its own state of each charge, which is the lowest that it found, except that one with a spread carrier has to be 0.7 eV lower to count, and one with a carrier trapped elsewhere 0.5 eV. Charges that weren't tried can be lower, as the film itself can trap further carriers. A bond is any contact within 0.45 Å of the covalent radii's sum that no third atom bridges at over 80°. Formation energies have the Fermi level at the method's own valence edge, and exchange atoms with black P and N₂ molecules. They leave out what the glass itself gained, where undoing the defect shows a gain. An atom's spin or share is that in its Voronoi cell.", "charges_tried": ["+1", "0", "−1"], "site": "4 of 6", "place_angstrom": [6.9, 1.74, 2.34], "bonds_of_the_N_that_was_there_in_r2scan": "Si at 1.68, Si at 1.72, Si at 1.76 Å", "the_host_cells_atoms_by_number_of_bonds_in_r2scan": {"N": {"2": 3, "3": 56, "4": 5}, "Si": {"4": 46, "5": 2}}, "structure_before_relaxing_made_from_the_r2scan_host": {"lattice_angstrom": [[10.895, -0.11, -0.23], [-0.111, 10.593, 0.037], [-0.231, 0.037, 10.568]], "positions_angstrom": {"N1": [8.18, 4.23, 0.93], "N2": [6.52, 0.1, 9.46], "N3": [7.82, 9.2, 4.79], "N4": [3.16, 2.53, 0.58], "N5": [0.16, 4.86, 8.09], "N6": [5.73, 0.32, 6.84], "N7": [5.23, 3.56, 2.25], "N8": [5.9, 0.13, 4.06], "N9": [1.57, 10.33, 7.78], "N10": [7.11, 6.58, 0.59], "N11": [5.29, 4.15, 7.15], "N12": [2.09, 9.65, 10.44], "N13": [7.27, 9.54, 2.02], "N14": [4.32, 7.58, 6.56], "N15": [3.23, 3.65, 5.17], "N16": [2.48, 4.24, 2.72], "N17": [7.47, 2.34, 8.16], "N18": [1.25, 0.19, 2.22], "N19": [9.86, 2.35, 6.88], "N20": [9.54, 6.27, 9.98], "N21": [8.59, 1.46, 0.4], "N22": [4.88, 6.47, 9.06], "N23": [1.02, 7.09, 6.51], "N24": [9.58, 3.28, 4.01], "N25": [4.81, 5.26, 4.49], "N26": [1.92, 1.7, 6.45], "N27": [6.91, 8.38, 7.76], "N28": [8.71, 10.39, 7.96], "N29": [4.51, 9.2, 8.72], "N30": [4.66, 8.19, 0.63], "N31": [4.71, 6.1, 1.79], "N32": [8.92, 7.16, 2.11], "N33": [7.29, 5.13, 8.63], "N34": [2.18, 9.92, 4.8], "N35": [9.76, 3.53, 9.56], "N36": [10.87, 2.75, 1.55], "N37": [7.17, 5.26, 3.31], "N38": [8.37, 8.78, 10.25], "N39": [5.85, 2.62, 10.38], "N40": [7.79, 4.11, 5.99], "N41": [1.22, 1.8, 4.05], "N42": [1.27, 2.48, 8.97], "N43": [5.33, 8.03, 3.6], "N44": [9.33, 7.93, 6.5], "N45": [3.6, 4.05, 9.38], "N46": [-0.28, 8.82, 8.97], "N47": [2.66, 8.55, 2.48], "N48": [1.31, 4.8, 0.21], "N49": [10.42, 10.21, 5.78], "N50": [2.99, 6.85, 4.39], "N51": [9.47, 0.51, 3.03], "N52": [5.72, 2.46, 4.88], "N53": [2.82, 5.52, 7.28], "N54": [0.02, 5.5, 2.73], "N55": [2.38, 7.81, 8.79], "N56": [3.78, 1.49, 3.0], "N57": [8.13, 1.24, 5.53], "N58": [3.88, 1.31, 8.79], "N59": [9.49, 5.95, 4.81], "N60": [0.95, 4.51, 5.32], "N61": [0.29, 7.95, 4.06], "N62": [0.25, 8.2, 1.18], "N63": [6.75, 6.78, 5.57], "Si64": [7.53, 9.54, 8.91], "Si65": [2.08, 3.61, 10.06], "Si66": [6.29, 0.96, 5.51], "Si67": [5.5, 5.11, 2.94], "Si68": [5.27, 7.87, 7.98], "Si69": [10.62, 7.15, 2.35], "Si70": [8.03, 5.71, 1.96], "Si71": [4.94, 7.01, 5.02], "Si72": [5.34, 6.65, 0.23], "Si73": [1.35, 0.1, 6.06], "Si74": [7.65, 8.09, 6.18], "Si75": [7.79, 5.53, 4.99], "Si76": [4.2, 5.05, 8.19], "Si77": [5.13, 0.16, 8.33], "Si78": [10.46, 7.28, 5.35], "Si79": [6.63, 3.06, 1.33], "Si80": [-0.21, 3.17, 8.38], "Si81": [4.85, 3.74, 5.55], "Si82": [8.1, 0.59, 1.91], "Si83": [1.75, 2.88, 5.28], "Si84": [2.38, 0.58, 3.5], "Si85": [2.02, 8.28, 4.08], "Si86": [7.11, 1.65, 9.69], "Si87": [3.44, 8.7, 9.91], "Si88": [10.62, 5.05, 9.49], "Si89": [6.99, 3.97, 7.55], "Si90": [8.9, 2.9, 5.45], "Si91": [9.89, 9.35, 7.28], "Si92": [9.53, 2.9, 0.5], "Si93": [7.93, 5.56, 10.0], "Si94": [7.91, 8.21, 1.15], "Si95": [9.12, -0.08, 4.68], "Si96": [0.98, 4.37, 1.87], "Si97": [1.35, 9.15, 8.96], "Si98": [4.19, 7.75, 2.26], "Si99": [2.68, 7.22, 7.19], "Si100": [3.54, 2.98, 2.14], "Si101": [11.0, 1.32, 2.58], "Si102": [2.93, 5.1, 4.26], "Si103": [5.48, 1.63, 3.37], "Si104": [6.51, 9.3, 3.63], "Si105": [1.56, 9.36, 1.39], "Si106": [1.18, 5.39, 6.84], "Si107": [2.27, 1.35, 8.1], "Si108": [10.42, 4.69, 4.07], "Si109": [8.53, 1.32, 7.27], "Si110": [9.9, 7.98, 10.1], "Si111": [4.21, 2.55, 9.93], "P112": [6.9, 1.74, 2.34]}}, "gap_in_hse06_ev": 4.14, "gap_in_r2scan_ev": 3.26, "levels": [{"charges": "+1/0", "above_valence_edge_in_hse06_ev": 0.52, "below_conduction_edge_in_hse06_ev": 3.62, "above_valence_edge_in_r2scan_ev": 0.04}, {"charges": "0/−1", "above_valence_edge_in_hse06_ev": 2.85, "below_conduction_edge_in_hse06_ev": 1.28, "above_valence_edge_in_r2scan_ev": 2.2}], "vertical_levels": [{"from_charge": "+1", "to_charge": "0", "above_valence_edge_in_hse06_ev": 1.35, "below_conduction_edge_in_hse06_ev": 2.79}, {"from_charge": "−1", "to_charge": "0", "above_valence_edge_in_hse06_ev": 0.69, "below_conduction_edge_in_hse06_ev": 3.45}], "u_by_charge_in_hse06_ev": {"0": 2.34}, "states_in_hse06": [{"charge": "+1", "unpaired_electrons": 1, "carriers": "on or beside the defect", "lowest_of_the_charges_tried_at_fermi_levels": "below 0.52 eV", "formation_energy_in_r2scan_ev": 4.44, "correction_included_in_hse06_ev": 0.33, "bonds_of_the_added_P": "Si at 2.11, Si at 2.17, Si at 2.25 Å", "atoms_with_most_spin": [{"atom": "P112", "spin": 0.34}, {"atom": "N24", "spin": 0.32, "from_the_added_atom_angstrom": 2.5, "bonds": "Si at 1.67, Si at 1.70 Å"}], "unpaired_electrons_tried_in_either_method": [1], "starts": {"HSE06": 1, "r²SCAN": 11}, "largest_force_ev_per_angstrom": 0.023, "relaxed_positions_of_atoms_that_moved_over_0.15_angstrom": {"N6": [5.86, 0.18, 6.9], "N51": [9.64, 0.35, 3.04], "N52": [5.5, 2.38, 5.1], "N60": [0.76, 4.38, 5.42], "Si79": [6.66, 3.26, 1.28], "Si82": [8.3, 0.49, 1.9], "Si103": [5.34, 1.66, 3.56], "P112": [7.44, 2.2, 2.93]}}, {"charge": "0", "unpaired_electrons": 0, "lowest_of_the_charges_tried_at_fermi_levels": "above 0.52 eV and below 2.85 eV", "formation_energy_in_r2scan_ev": 4.49, "bonds_of_the_added_P": "Si at 2.07, Si at 2.13, Si at 2.16 Å", "unpaired_electrons_tried_in_either_method": [0], "starts": {"HSE06": 1, "r²SCAN": 8}, "largest_force_ev_per_angstrom": 0.024, "relaxed_positions_of_atoms_that_moved_over_0.15_angstrom": {"N6": [5.93, 0.22, 6.95], "N7": [5.16, 3.69, 2.13], "N51": [9.61, 0.36, 3.02], "N52": [5.49, 2.33, 5.08], "Si79": [6.59, 3.21, 1.27], "Si82": [8.24, 0.48, 1.88], "Si103": [5.3, 1.54, 3.55], "P112": [7.27, 2.09, 2.87]}}, {"charge": "−1", "unpaired_electrons": 1, "carriers": "on or beside the defect", "lowest_of_the_charges_tried_at_fermi_levels": "above 2.85 eV", "formation_energy_in_r2scan_ev": 6.69, "correction_included_in_hse06_ev": 0.07, "bonds_of_the_added_P": "Si at 2.17, Si at 2.21, Si at 2.33 Å", "shortest_new_or_shortened_unbridged_contacts_between_the_films_cations": ["Si67–Si79 at 2.37 Å"], "atoms_with_most_spin": [{"atom": "P112", "spin": 0.48}, {"atom": "N24", "spin": 0.16, "from_the_added_atom_angstrom": 2.6, "bonds": "Si at 1.65, Si at 1.67 Å"}], "other_minima": [{"uncorrected_energy_over_this_in_hse06_ev": -0.4, "unpaired_electrons": 1, "carriers": "some trapped elsewhere in the film"}], "unpaired_electrons_tried_in_either_method": [1], "starts": {"HSE06": 2, "r²SCAN": 13}, "largest_force_ev_per_angstrom": 0.022, "relaxed_positions_of_atoms_that_moved_over_0.15_angstrom": {"N1": [8.44, 4.39, 0.77], "N6": [5.79, 0.13, 6.84], "N7": [4.95, 3.32, 2.62], "N8": [5.92, 0.26, 3.98], "N52": [5.48, 2.38, 5.15], "N56": [3.62, 1.36, 3.07], "N60": [0.78, 4.38, 5.43], "Si67": [5.59, 4.92, 2.79], "Si79": [6.69, 3.62, 1.13], "Si84": [2.27, 0.48, 3.55], "Si100": [3.38, 2.85, 2.21], "Si102": [3.08, 5.12, 4.1], "Si103": [5.23, 1.81, 3.55], "P112": [7.37, 2.33, 2.79]}}], "notes_on_the_results": {"warnings": ["In Si₃N₄, in both HSE06 and r²SCAN, a longer search lowered a few sites of defects in place of N by 2 eV or more, as the network rebonded about them, so these formation energies are the least settled."]}}